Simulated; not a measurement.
{"formula": "BaPdS2", "space_group": "Cmcm", "property": "point defect", "of": {"defect": "P on S's site"}, "method": {"name": "HSE06 supercell at one k-point, with the atoms held where r²SCAN+rVV10 left them after a search in PBEsol, and corrected for its size", "program": "VASP 6.6.1, with our DFT code for the band gap and the permittivities, our DFT code for the search for higher spins, and pydefect 0.10.1 for the correction", "known_error": "Only two deep acceptors' levels were checked, which were 0.06 and 0.13 eV deeper than measured."}, "notes": ["Charges from +1 to −1 were calculated, in a supercell of 48 atoms whose images lie 10.7 Å apart. There, at one mean-value k-point, away from Γ, VASP relaxed nine defect structures with PBEsol, and then, with r²SCAN+rVV10, the best at each charge that the defect held. A relaxation stops, often at its first step in the second functional, once it is predicted to gain under 4 meV more in the first or 8 meV in the second, and that gain is counted. One that runs out of steps may have up to 50 meV left. The size correction (after Kumagai and Oba) uses a static permittivity of 10 to 27 by axis, from our DFT code's perturbation theory with r²SCAN. That functional gives this crystal a direct gap of only 0.32 eV, so the permittivity is a rough one, from a coarse k-mesh that avoids the points of high symmetry.", "Only the nearest neighbours are listed, so longer bonds may be left out."], "caution": "Some of these results are doubtful; see the notes after them.", "values": {"host_band_gap_eV": 1.19, "stable_charges": [1, 0, -1], "transition_levels": [{"charges": "+1/0", "above_valence_band_eV": null, "below_conduction_band_eV": null}, {"charges": "0/-1", "above_valence_band_eV": 1.11, "below_conduction_band_eV": 0.09}]}, "structure": {"cell": {"a": 6.782, "b": 10.663, "c": 5.6}, "sites": [["Ba", "4c", 0, 0.3496, 0.25], ["Pd", "4a", 0, 0, 0], ["S", "8g", 0.2374, 0.0965, 0.25]], "relaxed_in": "r²SCAN+rVV10", "starting_structure": "a calculated one from the Materials Project"}, "ground_state": {"method": "r²SCAN+rVV10", "program": "our DFT code", "energy_above_hull_meV_per_atom": 15, "magnetic_order": "none"}, "notes_on_the_results": {"notes": ["VASP then ran HSE06 on three of the defect's structures and on the perfect cell, with the atoms held. Those are the states that were stable in r²SCAN or might become so, and the hybrid hasn't tested any other charge. The valence-band top is the perfect cell's highest level, moved by r²SCAN's step from its k-point to the true top, and the gap of 1.2 eV is HSE06's by our DFT code.", "As the Fermi level rises through the gap, the defect's charge goes from +1 to 0, then −1. (0/−1) lies 1.11 eV above the valence-band top and 0.09 eV below the conduction-band bottom.", "At a charge of −1, it has 2 Pd at 2.30 Å and 4 Ba at 3.19 to 3.37 Å, where S had 2 Pd at 2.37 Å and 4 Ba at 3.14 to 3.37 Å. At a charge of 0, with one unpaired electron and 57% of the atoms' spin on one P, it has 2 Pd at 2.25 Å and 4 Ba at 3.22 to 3.52 Å, where S had 2 Pd at 2.37 Å and 4 Ba at 3.14 to 3.37 Å. At a charge of +1, it has 1 S at 2.15 Å, 2 Pd at 2.25 Å and 1 Ba at 3.19 Å, where S had 2 Pd at 2.37 Å and 4 Ba at 3.14 to 3.37 Å (of which 3 Ba are now 3.60 to 3.77 Å away), and lies 0.6 Å off the site.", "Where a closed shell's last filled and first empty orbitals lay close in energy and were at least partly localised, our DFT code relaxed it in r²SCAN+rVV10 both without spin and as a triplet. For the charge of −1, where they lay 0.32 eV apart, the triplet puts an electron into the conduction band, and so isn't counted as a state of the defect; its total energy is 0.19 eV higher than the closed shell's. Our DFT code then ran HSE06 on both spins, each held at its own structure in r²SCAN+rVV10. In HSE06 the triplet at −1 puts a carrier into a band. At the closed shell's structure instead, the triplet puts a carrier into a band. No state with opposed spins and no net moment was sought.", "Not every starting structure settled in the search for a distortion that traps a hole at a charge of −1, so a lower state at a charge of 0 may have been missed.", "The level (0/−1) lies so near the conduction-band bottom that the charge −1 may not be stable.", "With two or more holes, this defect may have a lower structure than the search found, since the atoms around it can then bond or move in more ways than were tried. So the values that this is likeliest to change aren't given, and the others are for the structures that were found.", "The remaining notes are on the crystal's structure and ground state.", "In r²SCAN+rVV10, a gap as narrow as this crystal's is often half the real one, or less."]}, "run_times": {"this_property": ["Our DFT code, r²SCAN single point, 2 runs (8 atoms): 9 s (48 k-points) and 11 s (192 k-points) on 4 vCPUs (AMD EPYC).", "Our DFT code, r²SCAN single point with band energies, 3 runs (8 atoms): from 6 s (105 k-points, bands at 4 k-points) to 20 s (120 k-points, bands at 108 k-points) on 4 vCPUs (AMD EPYC), summing to 37 s.", "Our DFT code, HSE06 single point with band energies (8 atoms, 105 k-points, bands at 1 k-point): 78 s on 16 vCPUs (AMD EPYC).", "Our DFT code, r²SCAN DFPT permittivity and Born charges with their ground state (8 atoms, 48 k-points): 3.3 min on 4 vCPUs (AMD EPYC).", "Our DFT code, r²SCAN DFPT Γ-point phonons with their ground state (8 atoms, 48 k-points): 5.0 min on 16 vCPUs (AMD EPYC).", "pydefect, finite-size charge corrections, 19 runs: 2 to 4 s each on 4 vCPUs, summing to 42 s.", "Our DFT code, r²SCAN+rVV10 relaxation of a supercell's atoms, to compare its spins, 2 runs (48 atoms, 1 k-point): 86 s (2 steps) and 4.6 min (spin-polarised, 3 steps) on 4 vCPUs (Intel Xeon).", "Our DFT code, HSE06 single point of a supercell, to compare its spins, 3 runs (48 atoms, 1 k-point): from 2.0 min to 3.9 min (spin-polarised) on 4 vCPUs (Intel Xeon), summing to 9.1 min.", "Its runs, timed or not, include those on the perfect crystal, and the semilocal search for the defect's structures."]}}